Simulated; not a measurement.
{"formula": "BiSb3Te6", "space_group": "R-3m", "property": "core-level binding energy in X-ray photoemission", "of": {"line": "Sb 3d5/2"}, "method": {"name": "HSE06 without the valence electrons' spin–orbit coupling, with a core electron taken out of one atom in a supercell of 80 atoms, and the valence electrons relaxed (ΔSCF)", "program": "dft", "known_error": "In our tests without moments, this calculation in HSE06 put 15 measured lines of elements past Ti too low by 0.4 to 2.8 eV, so only differences between one element's crystals should be set against measurements."}, "notes": ["The hole leaves the supercell charged. The DFT code adds 0.05 eV for its periodic images, with the electrons' permittivity of 22.9 to 38.4 that it gives in r²SCAN.", "Counted from the valence band's top, an energy tells as much of that top as of the atom's charge, and a spectrum that is counted from the Fermi level would lie higher.", "If the valence band's top is mainly of the p states of Te, spin–orbit coupling would raise it, and the energy with it, by tenths of an eV.", "The energies are the calculation's own, with no measured line to set their scale. In the supercell, the DFT code's search for a lower state of the electrons was off. Satellites, vibrations and surfaces are left out.", "The remaining notes are on the crystal's structure and ground state.", "The ground state's band edges weren't searched for again with spin–orbit coupling, so its gap with that may be too wide. The ground state's two gaps alone don't show whether spin–orbit coupling has inverted the bands.", "Without spin–orbit coupling, the gap in r²SCAN+rVV10 of a compound of Pb, Bi or Po can be far wider than the real one, as it is in PbTe and Bi₂Te₃.", "With spin–orbit coupling a gap in r²SCAN+rVV10 is usually too narrow, unless the bands are inverted, so it needn't be nearer the real one than the gap without."], "structure": {"cell": {"a": 8.628, "c": 31.106}, "sites": [["Bi", "6c", 0, 0, 0.3984], ["Sb", "18h", 0.1659, 0.8341, 0.9363], ["Te", "3a", 0, 0, 0], ["Te", "6c", 0, 0, 0.2162], ["Te", "9e", 0.5, 0, 0], ["Te", "18h", 0.1621, 0.8379, 0.1192]], "relaxed_in": "r²SCAN+rVV10", "starting_structure": "an ordered model of a disordered alloy, made by putting other elements into a structure from the Materials Project or the Crystallography Open Database and relaxing it with the learned potential PET-OMat"}, "values": {"binding_energy_from_the_valence_band_top_eV": 526.12, "counted_from": "the valence band's top"}, "ground_state": {"method": "r²SCAN+rVV10", "program": "dft", "energy_above_hull_meV_per_atom": 0, "magnetic_order": "none"}, "notes_on_the_results": {"notes": ["The same calculation in plain r²SCAN gives 528.69 eV. Part of that difference is the core's own, and alike in all of the element's crystals."]}, "run_times": {"this_property": ["HSE06 single point (20 atoms, 16 k-points): 29 s on 16 vCPUs (AMD EPYC).", "r²SCAN DFPT permittivity and Born charges with their ground state (20 atoms, 4×4×4 k-mesh, 7×7×7 k-mesh for the density and further k-points of its own for the field's response): 8.6 min on 16 vCPUs (AMD EPYC).", "pydefect, image-charge correction: 2 s on 4 vCPUs (AMD EPYC).", "HSE06 ΔSCF core-level binding energy from a ground state and a spin-polarised core-hole run (80 atoms, 4 k-points): 4.6 h on 32 vCPUs (Intel Xeon).", "r²SCAN+rVV10 single point (20 atoms, 16 k-points): 7 s on 4 vCPUs (AMD EPYC).", "r²SCAN single point (20 atoms, 16 k-points): 12 s on 4 vCPUs (AMD EPYC).", "r²SCAN ΔSCF core-level binding energy from a ground state and a spin-polarised core-hole run (80 atoms, 4 k-points): 5.3 min on 16 vCPUs (AMD EPYC).", "Together these used 150 vCPU-hours."]}}